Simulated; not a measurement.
{"material": "amorphous SiO₂/largely crystalline HfO₂ with an oxide layer of 75% V and 25% Mg", "family": "dipole layers between amorphous silica and largely crystalline hafnia", "design": {"dopant": "Mg", "codopant": "V", "share": 75}, "added_cations_1e14_per_cm2": {"Mg": 1.81, "V": 5.44}, "method": "Learned potentials made this structure. NEP89 quenched the two films, and PET-MAD relaxed them, and then, with every mass set to 25 u, melted the middle of the stack at 5000 K, held it at 3200 K for 4.5 ps, cooled it to 1400 K in 9 ps and then to 100 K, and relaxed it. r²SCAN at 500 eV (PAW, Γ point, dipole correction) then relaxed it for up to 12 steps, towards 0.12 eV/Å. Atoms tagged 0 stayed where the potentials put them, and those tagged 2 moved as one body. The undoped stacks' and crystalline oxides' values were calculated beforehand in the DFT code, with the same PAW files. A threshold shift is the vacuum step of a blank, which is the same stack with a layer of HfO₂, less this stack's.", "check_against_measurements": "This method missed its check: for six elements, differences between mean shifts were 0.32 V off, where 0.25 was allowed and predicting no change gives 0.44. That supports a large change's direction, and not its size. The other quantities are unchecked. No measured shift was compared for V.", "limits": "There is no silicon channel, gate metal or fixed charge, and the layer was put at the interface by hand. The potentials have no explicit long-range electrostatics. PET-MAD's energies favour large dipoles more than r²SCAN's do, so it probably exaggerates differences between layers. The slab's free faces can set its gap. The melt's height is fixed by an assumed volume for each oxide, which the added thickness mostly repeats.", "note": "This is one small glass. Its step scatters from glass to glass by 0.6 to 1.2 V, depending on the layer, so only the mean of many is a prediction. A state's shares are as the DFT code divides it among the atoms, and another division would give other shares.", "zero_of_the_shifts": "The blank only adds HfO₂ to HfO₂, which should shift nothing, yet its vacuum step lies 0.26 ± 0.05 V from that of the stack with no layer, for an unknown cause. So the zero of these shifts is unsure by about that much, and those from the blank were mostly more negative than the measured ones. This layer's mean shift is negative from the blank and positive from the stack with no layer, so the calculation doesn't show which way it moves a threshold.", "threshold_shift_of_all_cells_V": {"mean": -0.154, "standard_error": 0.07, "cells": 122, "mean_from_the_stack_with_no_layer": 0.121}, "r2SCAN": {"vacuum_step_hafnia_less_silica_eV": -2.619, "slab_gap_eV": 1.404, "highest_filled_state_shares": {"O": 0.94, "Si": 0.04, "Hf": 0.0, "V": 0.0, "Mg": 0.01}, "lowest_empty_state_shares": {"O": 0.26, "Si": 0.0, "Hf": 0.03, "V": 0.71, "Mg": 0.0}, "threshold_shift_V": 1.668, "largest_force_left_eV_per_angstrom": 0.171, "dopants": {"Mg": {"effective_coordination_number": 3.82, "oxygen_bond_angstrom": 1.955, "share_of_its_oxygens_on_Si": 0.29, "share_of_its_oxygens_on_Hf": 0.43}, "V": {"effective_coordination_number": 3.84, "oxygen_bond_angstrom": 1.726, "share_of_its_oxygens_on_Si": 0.21, "share_of_its_oxygens_on_Hf": 0.62}}, "Si_O_Si_bridges": 43, "oxygens_on_one_Si": 10, "O_O_bonds": 0}, "structure_from_the_learned_potentials": {"cell_angstrom": [10.5, 10.5, 29.0], "elements": "O O O O Si O O Si O O O Si O O Si O O Si O O O O O O O O O O Si O Si O Si O O Si O Si O O O O Si O Si O O Si O O Si Si Si O O Si O O O O O Si Si O Si Si O Si Si Si O O O O O O O O O O Hf Hf Hf Hf Hf O Hf O O Hf Hf O O O O O O O O Hf O O O Hf Hf O Hf O O Hf Hf O Hf O O Hf O O O O O O Hf O O Hf Hf Hf O O Hf Hf Hf O Hf O O O O O O O O O O O O O O O V O O V O V O V O Mg O O O V O V O O Mg", "tags": "0100001010110000100011001011011001110111011010101010100011111110001101102121212122212111221212222211221212211112222121111221121121112222111112211111111111111111111111111", "positions_angstrom": [[1.927, 1.31, 7.45], [9.994, 8.147, 13.662], [3.949, 4.829, 5.679], [0.362, 1.265, 5.329], [1.901, 1.433, 5.817], [4.692, 8.739, 5.195], [0.961, 10.492, 18.07], [2.369, 4.428, 5.809], [9.367, 2.009, 14.034], [0.579, 6.617, 7.253], [7.718, 5.976, 12.5], [7.359, 5.794, 14.107], [9.398, 4.539, 7.03], [5.057, 4.369, 7.88], [8.849, 8.543, 5.874], [2.846, 0.21, 5.303], [1.164, 9.118, 11.821], [0.757, 1.27, 8.566], [10.086, 7.746, 5.153], [2.122, 8.178, 5.674], [9.392, 10.397, 11.37], [8.238, 6.803, 15.012], [7.41, 8.107, 5.242], [7.438, 3.297, 8.255], [5.352, 2.849, 9.94], [5.612, 6.641, 6.488], [4.789, 7.816, 9.175], [3.163, 6.567, 10.821], [5.364, 5.053, 6.449], [1.594, 6.819, 12.972], [5.923, 2.28, 11.366], [6.166, 9.104, 7.313], [8.04, 3.655, 6.778], [1.818, 4.306, 11.172], [0.041, 5.07, 9.366], [8.696, 8.377, 9.069], [9.86, 1.13, 7.762], [0.187, 9.669, 10.674], [4.881, 1.073, 11.804], [0.748, 2.628, 9.411], [2.357, 2.89, 5.255], [7.991, 9.834, 9.314], [9.625, 7.574, 15.116], [6.804, 4.389, 5.968], [0.449, 3.86, 10.384], [1.598, 4.3, 7.264], [4.135, 8.966, 11.476], [5.981, 8.136, 6.005], [6.695, 9.678, 11.542], [1.528, 5.65, 5.054], [5.176, 10.156, 11.137], [9.491, 1.085, 6.175], [6.14, 3.902, 9.038], [8.904, 10.156, 5.723], [3.611, 9.394, 7.501], [0.962, 7.053, 5.735], [7.363, 1.565, 10.91], [10.164, 8.43, 9.757], [7.909, 7.254, 9.97], [1.005, 0.101, 9.637], [6.778, 5.01, 10.034], [7.881, 0.041, 10.797], [4.431, 7.55, 10.727], [8.875, 8.168, 7.449], [4.966, 9.235, 8.392], [0.256, 5.11, 7.768], [5.677, 6.876, 11.452], [7.099, 6.264, 10.996], [3.306, 9.262, 5.901], [1.05, 8.357, 13.223], [5.14, 10.375, 9.499], [8.444, 2.309, 5.955], [2.611, 6.573, 23.884], [2.618, 0.144, 20.363], [2.607, 1.324, 23.887], [4.451, 9.413, 18.866], [6.109, 9.013, 23.942], [7.58, 10.233, 18.503], [4.356, 1.363, 21.932], [0.259, 6.427, 15.529], [9.61, 5.202, 22.412], [4.359, 2.616, 23.517], [0.86, 7.865, 23.514], [9.575, 4.336, 18.352], [7.858, 7.866, 23.514], [0.78, 5.698, 18.331], [0.679, 7.057, 19.814], [8.327, 3.116, 19.33], [7.858, 1.366, 21.932], [0.86, 2.615, 23.515], [1.074, 1.24, 19.668], [2.61, 9.013, 23.946], [9.049, 1.139, 16.897], [0.861, 4.087, 22.126], [0.855, 1.364, 21.93], [2.61, 3.764, 23.944], [9.608, 6.57, 23.884], [7.856, 6.615, 21.93], [0.623, 3.136, 19.04], [2.334, 9.808, 16.179], [6.108, 6.572, 23.884], [9.61, 3.761, 23.938], [4.444, 3.194, 15.491], [2.612, 10.452, 22.418], [8.374, 2.617, 15.563], [6.109, 1.323, 23.887], [6.109, 5.202, 22.413], [7.763, 5.457, 18.298], [9.607, 5.569, 20.306], [7.924, 6.698, 19.812], [4.343, 0.996, 19.706], [7.859, 9.338, 22.126], [6.109, 10.452, 22.417], [9.61, 9.01, 23.938], [6.11, 3.764, 23.941], [7.766, 1.338, 19.859], [4.357, 6.613, 21.927], [9.466, 8.036, 19.307], [6.228, 7.922, 19.895], [4.88, 1.212, 17.731], [6.256, 5.299, 20.268], [4.359, 4.086, 22.127], [4.359, 7.864, 23.514], [5.811, 6.199, 14.601], [4.14, 9.033, 15.945], [7.86, 2.616, 23.515], [9.527, 9.987, 17.728], [2.427, 4.206, 18.714], [4.359, 9.336, 22.128], [9.64, 0.484, 20.079], [4.828, 7.252, 16.13], [4.035, 7.27, 19.846], [9.611, 10.451, 22.415], [0.863, 9.338, 22.128], [2.61, 5.201, 22.414], [7.859, 4.088, 22.125], [6.109, 0.129, 20.36], [4.222, 6.694, 17.989], [9.557, 3.871, 16.519], [6.393, 8.237, 17.277], [1.079, 1.438, 12.494], [9.61, 1.319, 23.887], [0.858, 6.612, 21.93], [2.713, 5.536, 20.22], [1.176, 3.612, 14.002], [9.95, 3.543, 11.592], [2.448, 1.154, 15.917], [2.918, 2.404, 19.417], [4.651, 4.226, 18.467], [9.582, 8.712, 16.257], [0.18, 2.636, 13.025], [6.01, 3.348, 12.489], [6.69, 3.242, 17.238], [6.139, 9.164, 18.641], [7.438, 4.258, 14.602], [6.216, 4.043, 18.942], [3.034, 6.528, 15.472], [5.486, 2.216, 16.454], [1.673, 7.841, 17.259], [2.408, 3.003, 15.377], [6.535, 1.443, 15.436], [2.235, 4.491, 16.776], [3.661, 5.005, 13.062], [2.496, 5.597, 12.112], [1.736, 9.117, 14.456], [1.688, 6.329, 16.48], [2.315, 8.106, 20.0], [5.934, 2.568, 19.853], [5.259, 4.189, 13.965]]}, "structure_after_r2SCAN": {"cell_angstrom": [10.5, 10.5, 29.0], "elements": "O O O O Si O O Si O O O Si O O Si O O Si O O O O O O O O O O Si O Si O Si O O Si O Si O O O O Si O Si O O Si O O Si Si Si O O Si O O O O O Si Si O Si Si O Si Si Si O O O O O O O O O O Hf Hf Hf Hf Hf O Hf O O Hf Hf O O O O O O O O Hf O O O Hf Hf O Hf O O Hf Hf O Hf O O Hf O O O O O O Hf O O Hf Hf Hf O O Hf Hf Hf O Hf O O O O O O O O O O O O O O O V O O V O V O V O Mg O O O V O V O O Mg", "tags": "0100001010110000100011001011011001110111011010101010100011111110001101102121212122212111221212222211221212211112222121111221121121112222111112211111111111111111111111111", "positions_angstrom": [[1.927, 1.31, 7.45], [10.046, 8.152, 13.439], [3.949, 4.829, 5.679], [0.362, 1.265, 5.329], [1.901, 1.433, 5.817], [4.692, 8.739, 5.195], [1.301, 10.541, 17.704], [2.369, 4.428, 5.809], [9.704, 1.728, 14.09], [0.579, 6.617, 7.253], [7.903, 5.93, 12.368], [7.596, 5.718, 13.962], [9.398, 4.539, 7.03], [5.057, 4.369, 7.88], [8.849, 8.543, 5.874], [2.846, 0.21, 5.303], [1.301, 9.063, 11.67], [0.757, 1.27, 8.566], [10.086, 7.746, 5.153], [2.122, 8.178, 5.674], [9.483, 10.365, 11.348], [8.305, 6.872, 14.865], [7.41, 8.107, 5.242], [7.438, 3.297, 8.255], [5.407, 2.838, 9.958], [5.612, 6.641, 6.488], [4.823, 7.827, 9.21], [3.308, 6.521, 10.885], [5.364, 5.053, 6.449], [1.621, 6.764, 12.894], [6.049, 2.277, 11.35], [6.166, 9.104, 7.313], [8.04, 3.655, 6.778], [1.822, 4.338, 11.09], [0.001, 5.065, 9.367], [8.73, 8.377, 9.042], [9.86, 1.13, 7.762], [0.251, 9.637, 10.602], [5.008, 1.086, 11.838], [0.739, 2.624, 9.406], [2.357, 2.89, 5.255], [8.046, 9.836, 9.304], [9.696, 7.64, 14.918], [6.804, 4.389, 5.968], [0.429, 3.852, 10.36], [1.598, 4.3, 7.264], [4.238, 8.96, 11.548], [5.981, 8.136, 6.005], [6.779, 9.682, 11.544], [1.528, 5.65, 5.054], [5.255, 10.163, 11.154], [9.491, 1.085, 6.175], [6.142, 3.901, 9.018], [8.904, 10.156, 5.723], [3.611, 9.394, 7.501], [0.962, 7.053, 5.735], [7.469, 1.553, 10.887], [10.202, 8.401, 9.715], [7.943, 7.25, 9.91], [1.051, 0.085, 9.592], [6.755, 5.036, 9.99], [7.966, 0.025, 10.784], [4.538, 7.561, 10.769], [8.875, 8.168, 7.449], [4.966, 9.235, 8.392], [0.256, 5.11, 7.768], [5.796, 6.901, 11.491], [7.172, 6.259, 10.934], [3.306, 9.262, 5.901], [1.119, 8.329, 13.067], [5.158, 10.365, 9.521], [8.444, 2.309, 5.955], [2.981, 6.68, 23.491], [2.955, 0.283, 20.006], [2.977, 1.431, 23.494], [4.671, 9.417, 18.626], [6.479, 9.12, 23.55], [7.97, 9.901, 18.319], [4.726, 1.47, 21.54], [0.338, 6.516, 15.385], [9.98, 5.309, 22.02], [4.729, 2.724, 23.124], [1.23, 7.972, 23.121], [9.956, 4.366, 18.16], [8.228, 7.973, 23.121], [1.164, 5.674, 17.99], [1.123, 7.131, 19.391], [8.637, 3.253, 19.135], [8.228, 1.473, 21.539], [1.229, 2.722, 23.122], [1.428, 1.328, 19.292], [2.98, 9.121, 23.553], [9.102, 1.235, 17.274], [1.231, 4.194, 21.733], [1.225, 1.472, 21.538], [2.98, 3.872, 23.551], [9.978, 6.677, 23.492], [8.226, 6.723, 21.537], [1.062, 3.26, 18.887], [2.543, 9.848, 15.931], [6.477, 6.68, 23.491], [9.979, 3.868, 23.545], [4.736, 3.033, 15.343], [2.982, 10.559, 22.025], [8.729, 2.656, 15.473], [6.479, 1.431, 23.494], [6.479, 5.309, 22.02], [8.155, 5.525, 17.933], [9.977, 5.709, 19.924], [8.263, 6.818, 19.417], [4.714, 1.015, 19.349], [8.229, 9.446, 21.734], [6.479, 10.56, 22.024], [9.98, 9.117, 23.545], [6.48, 3.871, 23.548], [8.154, 1.36, 19.297], [4.727, 6.721, 21.534], [9.879, 8.13, 18.934], [6.523, 7.946, 19.384], [5.656, 0.847, 17.442], [6.637, 5.381, 19.898], [4.729, 4.194, 21.734], [4.729, 7.971, 23.122], [6.006, 5.965, 14.445], [4.325, 9.062, 15.618], [8.23, 2.724, 23.122], [9.894, 9.889, 17.606], [2.871, 4.262, 18.303], [4.729, 9.444, 21.735], [10.018, 0.499, 19.749], [4.988, 7.271, 15.785], [4.403, 7.381, 19.488], [9.981, 10.559, 22.022], [1.233, 9.445, 21.735], [2.98, 5.309, 22.021], [8.229, 4.196, 21.732], [6.496, 0.208, 19.971], [4.424, 6.727, 17.617], [10.073, 3.74, 16.37], [6.557, 8.335, 16.778], [1.285, 1.408, 12.307], [9.98, 1.427, 23.494], [1.228, 6.72, 21.537], [3.072, 5.602, 19.835], [1.275, 3.552, 13.857], [9.99, 3.46, 11.6], [2.746, 1.168, 15.625], [3.35, 2.335, 18.63], [5.078, 4.335, 18.068], [9.706, 8.837, 15.994], [0.317, 2.503, 12.936], [6.21, 3.359, 12.46], [7.049, 3.164, 16.918], [6.373, 9.263, 18.136], [7.99, 4.243, 14.475], [6.622, 4.107, 18.601], [3.112, 6.702, 15.183], [5.895, 2.054, 16.149], [1.806, 7.864, 17.156], [2.664, 3.006, 15.088], [6.926, 1.427, 15.05], [2.56, 4.565, 16.392], [3.616, 4.857, 13.104], [2.539, 5.54, 12.08], [1.777, 9.099, 14.302], [1.835, 6.386, 16.231], [2.691, 8.198, 19.779], [6.267, 2.623, 19.443], [5.306, 4.187, 13.818]]}, "run_times": ["melt and quench of 2 cells with the learned potential PET-MAD, 64 runs (169 atoms): 4,422 to 5,879 s each on 4 vCPUs (AMD EPYC).", "r²SCAN relaxation, 128 runs (169 atoms): 109 to 1,428 s each on 16 vCPUs (AMD EPYC, Intel Xeon).", "HSE06 single point, 4 runs (169 atoms): 686 to 1,022 s each on 16 vCPUs (AMD EPYC)."]}